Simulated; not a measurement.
{"formula": "CdZnTe2", "space_group": "Cm", "property": "point defect", "of": {"defect": "Te on Zn's site", "site": ["Zn", "2a", 0.7496, 0, 0.4172]}, "method": {"name": "DD-RSH-CAM supercell at one k-point, with the atoms held where r²SCAN+rVV10 left them after a search in PBEsol, and corrected for its size", "program": "VASP 6.6.1, with our DFT code for the band gap and the permittivities, and pydefect 0.10.1 for the correction"}, "notes": ["Charges from +4 to −2 were calculated, in a supercell of 48 atoms whose images lie 10.6 Å apart. There, at one mean-value k-point, away from Γ, VASP relaxed 30 defect structures with PBEsol, and then, with r²SCAN+rVV10, the best at each charge that the defect held. A relaxation stops, often at its first step in the second functional, once it is predicted to gain under 4 meV more in the first or 8 meV in the second, and that gain is counted. One that runs out of steps may have up to 50 meV left. The size correction (after Kumagai and Oba) uses a static permittivity of 10.0 to 10.6 by axis. Of two sites it is on the one that is lowest at a charge of +4, by 0.10 eV in PBEsol. Its other charges were started only there, and on another site its levels may differ.", "Only the nearest neighbours are listed, so longer bonds may be left out.", "The remaining notes are on the crystal's structure and ground state.", "The gap in r²SCAN+rVV10 is typically 20 to 30% too narrow, by our tests.", "With spin–orbit coupling a gap in r²SCAN+rVV10 is usually too narrow, so it needn't be nearer the real one than the gap without."], "caution": "Some of these results are doubtful; see the notes after them.", "values": {"host_band_gap_eV": 2.29, "stable_charges": [2, 1, 0, -1, -2], "transition_levels": [{"charges": "+2/+1", "above_valence_band_eV": 0.21, "below_conduction_band_eV": 2.08}, {"charges": "+1/0", "above_valence_band_eV": 0.59, "below_conduction_band_eV": 1.69}, {"charges": "0/-1", "above_valence_band_eV": 1.26, "below_conduction_band_eV": 1.03}, {"charges": "-1/-2", "above_valence_band_eV": 1.42, "below_conduction_band_eV": 0.86}]}, "structure": {"cell": {"a": 16.469, "b": 4.433, "c": 7.714, "beta": 117.39}, "sites": [["Cd", "2a", 0, 0, 0], ["Cd", "2a", 0.2414, 0, 0.9093], ["Zn", "2a", 0.4921, 0, 0.4873], ["Zn", "2a", 0.7496, 0, 0.4172], ["Te", "2a", 0.0501, 0, 0.6985], ["Te", "2a", 0.3097, 0, 0.3185], ["Te", "2a", 0.5676, 0, 0.248], ["Te", "2a", 0.8088, 0, 0.7966]], "relaxed_in": "r²SCAN+rVV10", "starting_structure": "a calculated one from the Alexandria database"}, "ground_state": {"method": "r²SCAN+rVV10", "program": "our DFT code", "energy_above_hull_meV_per_atom": 19, "magnetic_order": "none"}, "notes_on_the_results": {"notes": ["VASP then ran DD-RSH-CAM on five of the defect's structures and on the perfect cell, with the atoms held. Those are the states that were stable in r²SCAN or might become so, and the hybrid hasn't tested any other charge. The valence-band top is the perfect cell's highest level, moved by r²SCAN's step from its k-point to the true top, and the gap of 2.3 eV is DD-RSH-CAM's by our DFT code. These values leave out spin–orbit coupling, which narrows the ground state's gap by 0.25 eV. DD-RSH-CAM's share of exact exchange falls from 100% at short range to 13% at long range, which is the inverse of the crystal's electronic permittivity, and is half way between at 0.4 Å.", "As the Fermi level rises through the gap, the defect's charge goes from +2 to +1, then 0, then −1, then −2. (+2/+1) lies 0.21 eV above the valence-band top and 2.08 eV below the conduction-band bottom. (+1/0) lies 0.59 eV above the valence-band top and 1.69 eV below the conduction-band bottom. (0/−1) lies 1.26 eV above the valence-band top and 1.03 eV below the conduction-band bottom. (−1/−2) lies 1.42 eV above the valence-band top and 0.86 eV below the conduction-band bottom.", "Counting from the valence-band top, the study from r²SCAN+rVV10's energies, in HSE06's gap of 1.8 eV, has (+2/+1) at 0.04 eV; (+1/0) at 0.39 eV; (0/−1) at 0.95 eV; (−1/−2) at 1.18 eV. That puts (+2/+1) 1.80 eV, (+1/0) 1.44 eV, (0/−1) 0.88 eV and (−1/−2) 0.66 eV below HSE06's conduction-band bottom.", "At a charge of +2, it has 4 Te at 2.82 to 3.06 Å, where Zn had 4 Te at 2.63 to 2.68 Å. At a charge of +1, with one unpaired electron and 83% of the atoms' spin on two Te, it has 4 Te at 2.82 to 3.33 Å, where Zn had 4 Te at 2.63 to 2.68 Å, and lies 0.6 Å off the site. At a charge of 0, it has 3 Te at 2.85 to 2.98 Å, where Zn had 4 Te at 2.63 to 2.68 Å (of which 1 Te is now 3.57 Å away), and lies 1.1 Å off the site. At a charge of −1, with one unpaired electron and 60% of the atoms' spin on one Te, it has 2 Te at 2.88 to 2.92 Å and 1 Cd at 3.20 Å, where Zn had 4 Te at 2.63 to 2.68 Å (of which 2 Te are now 3.56 to 3.77 Å away), and lies 1.7 Å off the site, and one Te atom has moved 0.9 Å away from the defect's site. At a charge of −2, it has 1 Cd at 2.84 Å, 2 Te at 2.92 to 2.97 Å and 1 Zn at 3.42 Å, where Zn had 4 Te at 2.63 to 2.68 Å (of which 2 Te are now 3.74 to 3.84 Å away), and lies 1.8 Å off the site, and one Te atom has moved 1.2 Å away from the defect's site.", "That near the valence-band top, and at so high a charge, (+2/+1) may not lie in the gap at all, given the error of the correction for the cell's size.", "The charge −1 is stable by only 0.08 eV, which is within this method's error, so it may not be stable at all.", "The remaining notes are on the crystal's structure and ground state.", "Another structure of this formula, one from the Materials Project in space group I-42d, lies 15 meV per atom below the crystal."], "on_the_method": {"known_error": "This sort of defect wasn't checked systematically, but donors' levels deeper than 0.1 eV were 0.4 eV from measured ones on average, and anion vacancies' 0.2 eV."}}, "run_times": {"this_property": ["Our DFT code, r²SCAN DFPT permittivity and Born charges with their ground state (8 atoms, 96 k-points, 450-point k-mesh for the density and further k-points of its own for the field's response): 2.1 min on 16 vCPUs (AMD EPYC).", "Our DFT code, RPA@r²SCAN dielectric matrix at one q-point with its ground state (8 atoms, 3 k-points, 1,043 empty bands, 150 eV screening cutoff): 31 s on 16 vCPUs (AMD EPYC).", "Our DFT code, DD-RSH-CAM single point (8 atoms, 72 k-points): 2.4 min on 16 vCPUs (AMD EPYC).", "Our DFT code, r²SCAN single point, 2 runs (8 atoms): 11 s (45 k-points) and 26 s (160 k-points) on 4 vCPUs (AMD EPYC).", "Our DFT code, r²SCAN single point with band energies, 2 runs (8 atoms, 45 k-points): 12 s (bands at 5 k-points) and 32 s (bands at 92 k-points) on 4 vCPUs (AMD EPYC).", "Our DFT code, HSE06 single point (8 atoms, 72 k-points): 2.5 min on 16 vCPUs (AMD EPYC).", "Our DFT code, r²SCAN single point with band energies (8 atoms, 80 k-points, bands at 4 k-points): 19 s on 4 vCPUs (AMD EPYC).", "Our DFT code, r²SCAN DFPT Γ-point phonons, permittivity and Born charges with their ground state (8 atoms, 96 k-points, 450-point k-mesh for the density and further k-points of its own for the field's response): 2.1 min on 16 vCPUs (AMD EPYC).", "pydefect, finite-size charge corrections, 32 runs: 2 to 3 s each on 4 vCPUs (AMD EPYC), summing to 81 s.", "Its runs, timed or not, include those on the perfect crystal, and the semilocal search for the defect's structures."]}}